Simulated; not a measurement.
{"reaction": "SnCl3(NH2) → SnCl2(NH2) + Cl", "what": "Loss of Cl from amidotrichlorotin as a radical, in the gas", "ligands": {"NH2": "amido"}, "about": "Each species is calculated as one uncharged molecule in vacuum, in its lowest form found, whatever its form in a real solid, liquid or vapour. Molecules are chosen to fill series, and some have never been made.", "series": ["Loss of Cl from MCl3(NH2) as a radical, in the gas", "Loss of X from Sn(NH2)X3 as a radical, in the gas", "Loss of Cl from SnCl3Z as a radical, in the gas", "Loss of Cl from SnClₙ(NH2)₄₋ₙ as a radical, in the gas"], "method": {"program": "The DFT code, in Gaussian basis sets, with all electrons and scalar relativity (X2C).", "structures": "Shapes, conformers and spins were searched with the learned potential OrbMol-v2. The lowest few of each spin were then relaxed in PBE0-D3(BJ), which also gave the harmonic vibrations. That used x2c-TZVPPall on C and H, and the energies' basis on other atoms.", "energies": "Single points on those structures, each with a search for lower electronic states, in x2c-TZVPPall (quadruple zeta from K on) with added diffuse functions, and with no counterpoise correction. Open shells are unrestricted, and so is a singlet where that lowers it. Each species has the spin that is lowest in ωB97M-V, which is the main method. ωB97M(2) is a double hybrid.", "CCSD(T)": "On restricted Hartree–Fock orbitals, in x2c-TZVPPall, plus MP2's change on going to x2c-QZVPPall with added diffuse functions. Hf to Hg instead have cc-pwCVTZ-PP and cc-pwCVQZ-PP, with core potentials. The valence is correlated, with any shells just under it, and the rest is frozen. It isn't extrapolated to a complete basis.", "thermal_terms": "An ideal gas at 1 bar, of rigid rotors with PBE0-D3(BJ)'s unscaled harmonic vibrations. The entropy of modes under about 100 cm⁻¹ is damped by Grimme's formula. Only one conformer counts, so entropies and free energies of floppy molecules are rough. All the methods share these terms, and the spin–orbit shift.", "charges_and_bond_orders": "Intrinsic charges and spin populations come from the DFT code's own form of intrinsic atomic orbitals, and bond orders are Wiberg–Mayer indices in similar orbitals.", "spin_orbit_coupling": "Its shift is that of self-consistent two-component PBE0, in a triple-zeta basis with spin–orbit core potentials on heavy atoms. A light degenerate radical has its first-order lowering instead, and a free F, Cl or Br atom has its hydride's shift plus that lowering (an atom's from the DFT code's built-in PBE atom)."}, "check_against_measurements": "On 36 measured main-group bond enthalpies (nearly all to H, halogens or alkyls, and none of them to Ga or In), ωB97M-V is off by a mean of 10 kJ/mol (3.1%), and passes the marks that were set beforehand. Its changes between like molecules are 18% off, and 40 of the 40 clear ones have the right sign. The other methods' mean errors are PBE0-D3(BJ) 4.7% on 39, r²SCAN-D4 5.4% on 39, ωB97M(2) 3.3%, CCSD(T) 3.3% on 38. Cases that the two ωB97M functionals were probably fitted to don't count for those.", "check_of_the_search": "Of 139 random reactions that were searched again, with 2.5 times the effort and other random starts, 0 of 263 species and 2 of 32 saddles came out over 4 kJ/mol lower. The largest fall in a barrier was 41 kJ/mol (13%). The reaction enthalpies moved by a mean of 0.1 kJ/mol (0.04%). That leaves out 1 whose repeat hadn't ended.", "products_less_reactants": {"enthalpy_at_298_K_kJ_per_mol": {"ωB97M-V": 353.5, "PBE0-D3(BJ)": 344.3, "r²SCAN-D4": 339.9, "ωB97M(2)": 356.2, "CCSD(T)": 350.1}, "agreement": "The 5 values agree on its sign. They span 16 kJ/mol, or 5% of ωB97M-V's.", "its_parts_kJ_per_mol": {"ωB97M-V electronic energy": 360.4, "spin–orbit shift": -3.8, "PBE0-D3(BJ) zero-point energy": -4.8, "heating to 298 K": 1.7}, "PBE0-D3(BJ)_entropy_at_298_K_J_per_mol_K": 133, "ωB97M-V_Gibbs_energy_at_1_bar_kJ_per_mol": {"298 K": 314, "500 K": 286, "700 K": 258}, "D3(BJ)_dispersion's_part_of_PBE0's_value_kJ_per_mol": 6.4}, "the_broken_bond_in_PBE0-D3(BJ)": {"ligand": "Cl", "distances_Å": {"Sn–Cl": 2.312}, "bond_order": 0.8, "relaxed_force_constant_N_per_m": 229, "ligand's_intrinsic_charge_e": -0.37, "ligand's_Bader_charge_e": -0.56, "electronic_energy_to_part_the_unrelaxed_fragments_kJ_per_mol": 358, "their_relaxation_afterwards_kJ_per_mol": {"the rest": -8, "the ligand": 0}}, "ceilings_on_the_rate": {"method": "A rough ceiling, as no path was searched: the equilibrium constant, times the rate at which the two products would rejoin if every collision of hard spheres 5 Å across did so, and at most kT/h. A barrier to rejoining, a change of spin or the need to line up makes the real rate lower, perhaps by powers of ten. It's the forward rate alone, in the high-pressure limit, so a small molecule at a reactor's pressure can be far slower, and a surface far faster. The rates aren't checked against measurements, and an error of 10 kJ/mol changes one 8-fold at 300 °C. The methods share their entropies, whose error can be tenfold too, and isn't in the spread.", "200 °C": {"log10_of_the_rate_per_s": {"ωB97M-V": -22.1, "PBE0-D3(BJ)": -21.1, "r²SCAN-D4": -20.6, "ωB97M(2)": -22.4, "CCSD(T)": -21.8}, "spread_across_methods_in_powers_of_ten": 1.8, "in_ωB97M-V": {"set_by": "the products' parting", "ΔH_kJ_per_mol": 353, "log10_of_the_prefactor_of_exp(−ΔH/RT)_per_s": 16.9}}, "300 °C": {"log10_of_the_rate_per_s": {"ωB97M-V": -15.3, "PBE0-D3(BJ)": -14.5, "r²SCAN-D4": -14.1, "ωB97M(2)": -15.6, "CCSD(T)": -15.0}, "spread_across_methods_in_powers_of_ten": 1.5, "in_ωB97M-V": {"set_by": "the products' parting", "ΔH_kJ_per_mol": 353, "log10_of_the_prefactor_of_exp(−ΔH/RT)_per_s": 16.9}}, "400 °C": {"log10_of_the_rate_per_s": {"ωB97M-V": -10.5, "PBE0-D3(BJ)": -9.8, "r²SCAN-D4": -9.5, "ωB97M(2)": -10.7, "CCSD(T)": -10.3}, "spread_across_methods_in_powers_of_ten": 1.3, "in_ωB97M-V": {"set_by": "the products' parting", "ΔH_kJ_per_mol": 353, "log10_of_the_prefactor_of_exp(−ΔH/RT)_per_s": 16.9}}}, "species": [{"species": "SnCl3(NH2)", "name": "amidotrichlorotin", "formula": "H2Cl3NSn", "spin": "singlet", "starts_relaxed": {"by the learned potential": 24, "by DFT, until clearly higher": 4}, "in_PBE0-D3(BJ)": {"bonds_to_the_centre": [{"ligand": "Cl", "count": 1, "distances_Å": {"Sn–Cl": 2.312}, "bond_order": 0.8, "relaxed_force_constant_N_per_m": 229, "ligand's_intrinsic_charge_e": -0.37}, {"ligand": "Cl", "count": 2, "distances_Å": {"Sn–Cl": 2.297}, "bond_order": 0.85, "relaxed_force_constant_N_per_m": 243, "ligand's_intrinsic_charge_e": -0.35}, {"ligand": "NH2", "count": 1, "distances_Å": {"Sn–N": 1.997}, "bond_order": 0.87, "relaxed_force_constant_N_per_m": 282, "ligand's_intrinsic_charge_e": -0.31}], "angles_degrees": {"Cl–Sn–Cl": [107, 110], "Cl–Sn–N": [108, 116]}, "centre's_charge_e": {"intrinsic": 1.38, "Bader": 2.09}, "dipole_moment_D": 2.46, "highest_filled_level_eV": -8.63, "orbital_gap_eV": 6.19, "zero_point_energy_kJ_per_mol": 76.0, "entropy_at_298_K_J_per_mol_K": 393, "strongest_harmonic_infrared_bands_[cm⁻¹,km/mol]": [[388, 62], [398, 69], [560, 129], [671, 35], [3539, 33]], "atoms_Å": "Sn 0.000 0.000 0.000; Cl 1.933 0.566 1.136; Cl -1.257 1.912 -0.206; Cl -1.106 -1.552 1.283; N 0.264 -0.766 -1.825; H 0.830 -1.606 -1.812; H 0.695 -0.105 -2.460"}}, {"species": "SnCl2(NH2)", "name": "amidodichlorotin", "formula": "H2Cl2NSn", "spin": "doublet", "⟨S²⟩_in_ωB97M-V": 0.758, "starts_relaxed": {"by the learned potential": 24, "by DFT, until clearly higher": 3}, "in_PBE0-D3(BJ)": {"bonds_to_the_centre": [{"ligand": "Cl", "count": 2, "distances_Å": {"Sn–Cl": 2.346}, "bond_order": 0.86, "relaxed_force_constant_N_per_m": 198, "ligand's_intrinsic_charge_e": -0.37}, {"ligand": "NH2", "count": 1, "distances_Å": {"Sn–N": 2.041}, "bond_order": 0.96, "relaxed_force_constant_N_per_m": 217, "ligand's_intrinsic_charge_e": -0.26}], "angles_degrees": {"Cl–Sn–Cl": [108], "Cl–Sn–N": [104]}, "centre's_charge_e": {"intrinsic": 1.0, "Bader": 1.53}, "centre's_intrinsic_spin_population": 0.51, "dipole_moment_D": 3.84, "highest_filled_level_eV": -7.01, "orbital_gap_eV": 2.71, "zero_point_energy_kJ_per_mol": 71.2, "entropy_at_298_K_J_per_mol_K": 360, "strongest_harmonic_infrared_bands_[cm⁻¹,km/mol]": [[345, 33], [356, 82], [520, 49], [634, 90], [3520, 45]], "atoms_Å": "Sn 0.000 0.000 0.000; Cl 1.243 -1.773 0.903; Cl 1.409 1.868 -0.165; N -1.289 0.500 1.501; H -1.919 -0.253 1.758; H -1.847 1.322 1.296"}}, {"species": "Cl", "name": "chlorine atom", "formula": "Cl", "smiles": "[Cl]", "spin": "doublet", "⟨S²⟩_in_ωB97M-V": 0.752}], "run_times": ["search over shapes, conformers and spins, with the learned potential OrbMol-v2, 2 runs (6 to 7 atoms): 21 to 32 s each on 4 vCPUs (AMD EPYC).", "PBE0-D3(BJ) relaxations and vibrations, in the DFT code, 3 runs (1 to 7 atoms): 5 to 426 s each on 4 vCPUs (AMD EPYC, Intel Xeon).", "single points in four functionals, with PBE0's charges and bond orders, in the DFT code, 3 runs (1 to 7 atoms): 7 to 80 s each on 4 vCPUs (AMD EPYC, Intel Xeon).", "PBE0 single points without and with spin–orbit coupling, in the DFT code, 3 runs (2 to 7 atoms): 3 to 30 s each on 4 vCPUs (AMD EPYC).", "CCSD(T) in a triple-zeta basis, and MP2 in a quadruple-zeta one, in the DFT code (7 atoms): 26 s on 16 vCPUs (AMD EPYC).", "CCSD(T) in a triple-zeta basis, and MP2 in a quadruple-zeta one, in the DFT code (6 atoms): 88 s on 8 vCPUs (AMD EPYC).", "CCSD(T) in a triple-zeta basis, and MP2 in a quadruple-zeta one, in the DFT code (1 atoms): 4 s on 4 vCPUs (AMD EPYC).", "PBE0-D3(BJ) single points of the two unrelaxed fragments, in the DFT code (6 atoms): 9 s on 4 vCPUs (AMD EPYC)."]}